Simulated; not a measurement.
{"formula": "Cd3Al2Si3O12", "space_group": "Ia-3d", "property": "orbital make-up of the electronic states", "method": {"name": "r²SCAN, with Löwdin's projections of the states", "program": "our DFT code", "known_error": "In our tests on 61 crystals, our DFT code and VASP agreed within 0.05 eV on a centre and 1 point on a share nine times in ten, but another choice of orbitals often changes a share by 10 to 60% of itself, and typically moves a centre by 0.1 eV, or by 0.3 for an early metal's d and 0.7 for a metal's p."}, "notes": ["Our DFT code projects the states on free atoms' orbitals, made orthogonal by Löwdin's method, and our own script averages over energy, so counts and shares are approximate.", "A shell's centre is the mean energy of the middle 80% of its filled states, over all its element's atoms, and its marks are the means around their 10% and 90% points. Its count includes its share of the bonds, so a formally empty shell has one too.", "What a shell has below the lowest energy that is counted, as in the 2s bands of N, O and F, is left out, so its count can be short.", "In our tests against measurement (in arXiv:1505.05245 and arXiv:2007.11150), r²SCAN put the d states of Zn and Cd 1.6 to 3.2 eV too high.", "Energies are from the valence-band top, and states are counted down to −12 eV, or −17 for Cd 4d. A shell may have gaps between its marks, so its centre is a mean and needn't be a level. Weight in a distant band can pull a mark far out, and the centre too.", "The shares of the highest filled and the lowest empty state are means over any states that are degenerate with them. Those within 0.3 eV can differ, since a flatter band nearby can outweigh that state.", "The remaining notes are on the crystal's structure and ground state.", "The gap in r²SCAN is typically 20 to 30% too narrow, by our tests."], "caution": "Some of these results are doubtful; see the notes after them.", "values": {"filled_shells": {"Cd 4d": {"electrons_per_atom": 9.9, "centre_eV": -6.08, "lower_mark_eV": -6.7, "upper_mark_eV": -4.1}, "Al 3p": {"electrons_per_atom": 0.7, "centre_eV": -4.72, "lower_mark_eV": -7.0, "upper_mark_eV": -2.4}, "Si 3p": {"electrons_per_atom": 0.9, "centre_eV": -4.37, "lower_mark_eV": -6.6, "upper_mark_eV": -2.1}, "O 2p": {"electrons_per_atom": 5.2, "centre_eV": -2.77, "lower_mark_eV": -6.2, "upper_mark_eV": -0.4}}, "shares_within_0.3_eV_of_the_valence_band_top_percent": {"O 2p": 92, "Cd 4d": 6, "the rest": 1}, "shares_within_0.3_eV_of_the_conduction_band_bottom_percent": {"O 2p": 8, "Al 3p": 1, "the rest": 91}, "shares_of_the_highest_filled_state_percent": {"O 2p": 94, "Cd 4d": 5, "the rest": 1}, "shares_of_the_lowest_empty_state_percent": {"O 2p": 5, "the rest": 95}}, "structure": {"cell": {"a": 11.824}, "sites": [["Cd", "24c", 0.125, 0, 0.25], ["Al", "16a", 0, 0, 0], ["Si", "24d", 0.375, 0, 0.25], ["O", "96h", 0.0379, 0.0446, 0.651]], "relaxed_in": "r²SCAN", "starting_structure": "a calculated one from the Materials Project"}, "ground_state": {"method": "r²SCAN", "program": "our DFT code", "energy_above_hull_meV_per_atom": 0, "magnetic_order": "none"}, "notes_on_the_results": {"notes": ["The rest of the states lies in shells that aren't named, such as most elements' outer s, or in no orbital, as between the atoms. At the conduction-band bottom it is so large that the named shells are a poor description. Most metals' empty p shells aren't projected on, so their neighbours' counts and shares take in part of that weight."]}, "run_times": {"this_property": ["Our DFT code, r²SCAN single point with density of states (80 atoms, 3×3×3 k-mesh, 7×7×7 k-mesh for the density of states): 1.9 min on 16 vCPUs (Intel Xeon)."]}}